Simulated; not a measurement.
{"formula": "Fe2Co2Al7", "space_group": "C2/m", "property": "orbital make-up of the electronic states", "method": {"name": "r²SCAN, with Löwdin's projections of the states", "program": "our DFT code", "known_error": "In our tests on 61 crystals, our DFT code and VASP agreed within 0.05 eV on a centre and 1 point on a share nine times in ten, but another choice of orbitals often changes a share by 10 to 60% of itself, and typically moves a centre by 0.1 eV, or by 0.3 for an early metal's d and 0.7 for a metal's p."}, "notes": ["Our DFT code projects the states on free atoms' orbitals, made orthogonal by Löwdin's method, and our own script averages over energy, so counts and shares are approximate.", "A shell's centre is the mean energy of the middle 80% of its filled states, over all its element's atoms, and its marks are the means around their 10% and 90% points. Its count includes its share of the bonds, so a formally empty shell has one too.", "Energies are from the Fermi level, and states are counted down to −12 eV, or −17 for Al 3p. A shell may have gaps between its marks, so its centre is a mean and needn't be a level. Weight in a distant band can pull a mark far out, and the centre too.", "Densities of states are of both spins, and are converged to about 5%, except beside narrow peaks and in dips. Those at the Fermi level are averaged over about 0.1 eV, so beside a steep edge they take in its tail.", "The rest of the states lies in shells that aren't named, such as most elements' outer s, or in no orbital, as between the atoms. Most metals' empty p shells aren't projected on, so their neighbours' counts and shares take in part of that weight.", "The remaining notes are on the crystal's structure and ground state.", "r²SCAN puts the magnetic metals Cr, Fe and Co too low in energy beside many of their compounds, so one that has been made can seem unstable, most of all where that element is among its competing phases.", "r²SCAN can give a metal moments that are too large, or that the real one lacks, and can choose the wrong order."], "values": {"filled_shells": {"Fe 3d": {"electrons_per_atom": 6.9, "centre_eV": -2.5, "lower_mark_eV": -4.3, "upper_mark_eV": -0.9}, "Co 3d": {"electrons_per_atom": 8.0, "centre_eV": -2.06, "lower_mark_eV": -3.7, "upper_mark_eV": -0.8}, "Al 3p": {"electrons_per_atom": 2.3, "centre_eV": -4.21, "lower_mark_eV": -8.4, "upper_mark_eV": -1.2}}, "states_at_the_fermi_level_per_eV_per_atom": 0.2, "mean_states_per_eV_per_atom_in_ranges_from_the_fermi_level": {"−1.5 to 0 eV": 0.6, "−0.3 to 0 eV": 0.31, "0 to 0.3 eV": 0.38, "0 to 1.5 eV": 0.44}, "shares_at_the_fermi_level_percent": {"Fe 3d": 32, "Al 3p": 31, "Co 3d": 24, "the rest": 13}, "states_at_the_fermi_level_per_eV_per_atom_of_its_element": {"Fe 3d": 0.35, "Co 3d": 0.26, "Al 3p": 0.1}}, "structure": {"cell": {"a": 6.109, "b": 7.569, "c": 6.447, "beta": 102.41}, "sites": [["Fe", "4i", 0.3866, 0, 0.6331], ["Co", "4g", 0, 0.2928, 0], ["Al", "2c", 0, 0, 0.5], ["Al", "4i", 0.1827, 0, 0.9303], ["Al", "8j", 0.2109, 0.2996, 0.6966]], "relaxed_in": "r²SCAN", "starting_structure": "a calculated one from the Alexandria database"}, "ground_state": {"method": "r²SCAN", "program": "our DFT code", "energy_above_hull_meV_per_atom": 53, "magnetic_order": "ferromagnetic"}, "notes_on_the_results": {"notes": ["Within 1.5 eV of the Fermi level the density of states, per eV and atom and averaged over about 0.1 eV, is highest (1.14) at the lower end of that range. Within 1.5 eV of the Fermi level it is lowest (0.20) at +0.05 eV."]}, "run_times": {"this_property": ["Our DFT code, r²SCAN single point with density of states (11 atoms, 384 k-points, 2,156-point k-mesh for the density of states, spin-polarised): 77 s on 16 vCPUs (AMD EPYC)."]}}